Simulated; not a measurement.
{"formula": "SbSI", "space_group": "Pnma", "property": "electric field gradients and quadrupole couplings", "method": {"name": "r²SCAN+rVV10", "program": "dft", "known_error": "In our tests on 74 crystals, 83 quadrupole couplings of various elements lay typically 10% from the measured ones, and within 25% four times in five, though small ones can be far off."}, "notes": ["The gradients are for atoms at rest. Vzz is the tensor's principal value of largest size. A coupling is the size of eQVzz/h, for the isotope's tabulated quadrupole moment Q (Stone, IAEA, INDC(NDS)-0833, 2021).", "Spin–orbit coupling is left out, which can move the gradients at and beside Sb and I. In our tests it moved some heavy elements' by next to nothing, and Bi's in Bi₂Se₃ by over half.", "The remaining notes are on the crystal's structure and ground state.", "The gap in r²SCAN+rVV10 is typically 20 to 30% too narrow, by our tests.", "With spin–orbit coupling a gap in r²SCAN+rVV10 is usually too narrow, so it needn't be nearer the real one than the gap without."], "caution": "Some of these results are doubtful; see the notes after them.", "values": {"sites": {"Sb": {"Vzz_1e21_V_per_m2": -20.0, "asymmetry": 0.1, "isotope": "121Sb", "quadrupole_coupling_size_MHz": 263, "highest_NQR_line_MHz": 78.7}, "S": {"Vzz_1e21_V_per_m2": -6.89, "asymmetry": 0.93, "isotope": "33S", "quadrupole_coupling_size_MHz": 11.6, "highest_NQR_line_MHz": 6.56}, "I": {"Vzz_1e21_V_per_m2": -32.2, "asymmetry": 0.51, "Vzz_axis": "at 87° to its shortest bond (to Sb)", "isotope": "127I", "quadrupole_coupling_size_MHz": 536, "highest_NQR_line_MHz": 154}}}, "structure": {"cell": {"a": 8.632, "b": 4.086, "c": 10.234}, "sites": [["Sb", "4c", 0.1174, 0.25, 0.1239], ["S", "4c", 0.3459, 0.25, 0.4549], ["I", "4c", 0.0092, 0.25, 0.6731]], "relaxed_in": "r²SCAN+rVV10", "starting_structure": "a measured one from the Crystallography Open Database"}, "ground_state": {"method": "r²SCAN+rVV10", "program": "dft", "energy_above_hull_meV_per_atom": 0, "magnetic_order": "none"}, "notes_on_the_results": {"notes": ["By Löwdin's projections, I's p orbital along the axis of Vzz holds 1.91 electrons, and the two across it 1.67 each on average. These counts move charge from anions to cations, so they compare only between sites with like neighbours, and to about 0.03 electron. In our tests such counts followed large changes of a gradient, but not always those of about 10%.", "Where the asymmetry is near 1, Vzz's sign and axis say little.", "The remaining notes are on the crystal's structure and ground state.", "Only estimates put some other structures of this formula higher, so one may still be lower. They rest on stored DFT results in the DFT code's r²SCAN, shifted by a fit to the scale of the DFT code's r²SCAN+rVV10. Only the shift depends on structures that a learned potential relaxed."]}, "run_times": {"this_property": ["r²SCAN+rVV10 single point with electric field gradients (12 atoms, 120 k-points): 22 s on 4 vCPUs (AMD EPYC).", "r²SCAN+rVV10 single point (12 atoms, 120 k-points): 35 s on 4 vCPUs (AMD EPYC).", "Together these used 3.8 vCPU-minutes."]}}